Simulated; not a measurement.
{"formula": "MnGeOTe", "space_group": "P2_1/m", "property": "phonon spectrum", "method": {"name": "harmonic phonons by finite displacements in r²SCAN", "program": "Our DFT code for the forces and phonopy 4.13 for the interpolation, with our own scripts for the force constants and sums", "known_error": "In our tests of r²SCAN, 11 of 136 crystals with a measured structure had an imaginary mode, and in 7 crystals whose lowest mode was at 20i to 73i cm⁻¹, VASP's lay within 9 cm⁻¹ of it."}, "notes": ["The force constants are from frozen waves at 8 distinct wavevectors, on a superlattice that is at least 7 Å across.", "The LO–TO splitting is from Born charges and ε∞ found by perturbation theory in our DFT code with PBEsol+U, on the crystal as relaxed in PBEsol+U, with a U of 3.9 eV on Mn, so the longitudinal modes and the highest frequency are less sure than the rest.", "The optical frequencies at Γ are without the shift of the longitudinal modes.", "The zone's boundary is listed only where a wave doubles the cell.", "The dispersion's lines are in the reciprocal axes of the conventional cell, and run from Γ up to the wave that doubles the primitive cell. A point with * is interpolated, which is least sure for the lowest branches, and can make a real mode imaginary. At ζ = 0 the longitudinal modes have their shift for that direction. On a superlattice under 10 Å across, a low mode with * can be off by half or more, as one was in our test of HfVGe.", "A negative frequency is an imaginary one.", "Wavevectors q are in the reciprocal axes of the conventional cell.", "The values leave out spin–orbit coupling.", "The remaining notes are on the crystal's structure and ground state.", "r²SCAN can choose the wrong magnetic order, or give one to a crystal that really has none."], "caution": "Some of these results are doubtful; see the notes after them.", "structure": {"cell": {"a": 4.084, "b": 3.831, "c": 9.794, "beta": 90.52}, "sites": [["Mn", "2e", 0.2202, 0.25, 0.1213], ["Ge", "2e", 0.1775, 0.25, 0.4048], ["O", "2e", 0.7887, 0.25, 0.5057], ["Te", "2e", 0.2698, 0.25, 0.8368]], "relaxed_in": "r²SCAN", "starting_structure": "a calculated one from the Open Quantum Materials Database"}, "values": {"has_imaginary_modes": true, "most_imaginary_frequency_cm-1": -185, "most_imaginary_at": "Γ", "highest_frequency_cm-1": 565, "optical_frequencies_at_gamma_cm-1": [-185, -73, 56, 59, 65, 66, 88, 89, 110, 141, 144, 146, 157, 167, 174, 260, 293, 298, 398, 508, 520], "highest_longitudinal_frequency_at_gamma_cm-1": 565, "frequencies_at_zone_boundary_cm-1": {"q = (0, 0, 1/2)": [-183, -74, 34, 35, 37, 38, 48, 62, 71, 71, 89, 110, 141, 145, 152, 163, 174, 181, 259, 298, 301, 398, 519, 563], "q = (1/2, 0, 1/2)": [-156, -78, -52, 59, 62, 90, 93, 95, 97, 124, 126, 129, 129, 130, 136, 156, 177, 193, 245, 292, 317, 390, 518, 547], "q = (1/2, 0, 0)": [-156, -78, -55, 60, 66, 90, 94, 96, 97, 125, 126, 129, 130, 130, 137, 151, 176, 196, 241, 290, 319, 389, 517, 550], "q = (1/2, 1/2, 1/2)": [-67, -67, 60, 60, 62, 62, 74, 74, 101, 101, 135, 135, 166, 166, 175, 175, 197, 197, 242, 242, 328, 328, 532, 532], "q = (1/2, 1/2, 0)": [-67, -67, 59, 59, 62, 62, 74, 74, 98, 98, 137, 137, 166, 166, 174, 174, 198, 198, 242, 242, 329, 329, 533, 533], "q = (0, 1/2, 0)": [48, 48, 82, 82, 96, 96, 114, 114, 125, 125, 132, 132, 144, 144, 172, 172, 207, 207, 261, 261, 340, 340, 508, 508], "q = (0, 1/2, 1/2)": [55, 55, 75, 75, 97, 97, 115, 115, 124, 124, 133, 133, 144, 144, 178, 178, 199, 199, 263, 263, 340, 340, 508, 508]}, "dispersion_cm-1": {"(ζ, 0, 0)": {"ζ = 0": [-185, -73, 0, 0, 0, 56, 59, 65, 66, 88, 89, 110, 141, 144, 146, 159, 174, 183, 260, 298, 337, 398, 520, 532], "ζ = 1/8*": [-180, -74, 19, 20, 31, 56, 64, 67, 75, 89, 89, 112, 140, 142, 145, 158, 175, 188, 260, 295, 336, 397, 517, 536], "ζ = 1/4*": [-169, -75, -34, 39, 58, 65, 77, 78, 96, 97, 101, 112, 136, 137, 145, 156, 177, 193, 256, 289, 330, 394, 516, 543], "ζ = 3/8*": [-159, -77, -51, 54, 67, 79, 87, 89, 104, 116, 118, 121, 129, 132, 142, 154, 177, 195, 247, 289, 323, 391, 516, 548], "ζ = 1/2": [-156, -78, -55, 60, 66, 90, 94, 96, 97, 125, 126, 129, 130, 130, 137, 151, 176, 196, 241, 290, 319, 389, 517, 550]}, "(0, ζ, 0)": {"ζ = 0": [-73, 0, 0, 0, 37, 56, 59, 65, 87, 89, 96, 110, 144, 146, 157, 167, 174, 231, 260, 293, 298, 398, 509, 520], "ζ = 1/8*": [-61, 31, 33, 44, 59, 65, 67, 70, 74, 99, 113, 122, 146, 155, 158, 167, 173, 232, 267, 288, 294, 393, 504, 519], "ζ = 1/4*": [-24, 47, 50, 60, 74, 78, 89, 97, 101, 119, 123, 128, 150, 154, 157, 175, 181, 230, 275, 275, 297, 378, 499, 517], "ζ = 3/8*": [43, 51, 59, 83, 88, 91, 106, 115, 121, 125, 128, 135, 145, 145, 159, 183, 190, 222, 265, 265, 320, 358, 502, 513], "ζ = 1/2": [48, 48, 82, 82, 96, 96, 114, 114, 125, 125, 132, 132, 144, 144, 172, 172, 207, 207, 261, 261, 340, 340, 508, 508]}, "(0, 0, ζ)": {"ζ = 0": [-185, -73, 0, 0, 0, 56, 59, 65, 66, 88, 89, 110, 141, 144, 146, 164, 174, 185, 260, 298, 305, 398, 520, 546], "ζ = 1/8*": [-184, -73, 10, 10, 14, 54, 56, 66, 68, 85, 89, 110, 141, 144, 147, 164, 174, 184, 259, 298, 304, 398, 520, 549], "ζ = 1/4*": [-184, -73, 19, 19, 28, 49, 51, 67, 70, 79, 89, 110, 141, 145, 149, 163, 174, 183, 259, 298, 303, 398, 520, 555], "ζ = 3/8*": [-183, -73, 27, 28, 41, 43, 45, 66, 71, 72, 89, 110, 141, 145, 151, 163, 174, 181, 259, 298, 302, 398, 519, 561], "ζ = 1/2": [-183, -74, 34, 35, 37, 38, 48, 62, 71, 71, 89, 110, 141, 145, 152, 163, 174, 181, 259, 298, 301, 398, 519, 563]}}, "density_of_states": {"bin_width_cm-1": 40, "percent_of_modes": [2, 17, 17, 16, 14, 2, 6, 5, 2, 3, 0, 0, 4, 4, 0], "percent_imaginary": 6.4}, "mean_frequency_cm-1": null, "zero_point_energy_meV_per_atom": null, "vibrational_entropy_J_per_K_mol_atoms": null, "isochoric_heat_capacity_J_per_K_mol_atoms": null}, "ground_state": {"method": "r²SCAN", "program": "our DFT code", "energy_above_hull_meV_per_atom": 256, "magnetic_order": "antiferromagnetic"}, "notes_on_the_results": {"notes": ["There are imaginary modes at 6 of the 8 wavevectors that were calculated. The lowest calculated mode is 185i cm⁻¹ at Γ. It has 72% of its kinetic energy on O and 27% on Ge, and moves the atoms mostly along b. O moves furthest. So the crystal would distort at 0 K, unless zero-point motion prevents it. Heat can make such a structure stable, which harmonic phonons can't show.", "The sums over the modes don't count as values, since they need every mode to be real. With every imaginary mode, which is 6.4% of all, taken as a real one of the same size, the sums over the zone give a mean frequency of 178 cm⁻¹, a zero-point energy of 33.2 meV per atom, and at 298 K an entropy of 36.2 and a heat capacity of 22.9 J/(K·mol of atoms). The lowest gap in the spectrum runs from 232 to 238 cm⁻¹.", "The forces are those of its calculated antiferromagnetic order at 0 K.", "The remaining notes are on the crystal's structure and ground state.", "The crystal's relaxation began in space group P4/nmm with 8 atoms in the primitive cell, and didn't keep that symmetry.", "Another structure of this formula, one from OQMD in space group Pbca, lies 110 meV per atom below the crystal.", "Without a U, the gap in r²SCAN of a compound with moments on an open d shell can be several times too narrow."]}, "run_times": {"this_property": ["Our DFT code, r²SCAN single point, 65 runs (spin-polarised): from 23 s (16 atoms, 200 k-points) to 94 s (32 atoms, 100 k-points) on 16 vCPUs, summing to 65 min.", "Our DFT code, PBEsol+U single point (16 atoms, 36 k-points, spin-polarised): 15 s on 4 vCPUs (AMD EPYC).", "Our DFT code, PBEsol+U single point, 2 runs (16 atoms, spin-polarised): 11 s (128 k-points) and 11 s (120 k-points) on 16 vCPUs (AMD EPYC).", "Our DFT code, PBEsol+U relaxation (16 atoms, 72 k-points, spin-polarised, 8 steps): 21 s on 16 vCPUs (AMD EPYC).", "Our DFT code, PBEsol+U single point with band energies, 3 runs (16 atoms, 120 k-points, spin-polarised): from 13 s (bands at 10 k-points) to 50 s (bands at 139 k-points) on 16 vCPUs (AMD EPYC), summing to 79 s.", "Our DFT code, PBEsol+U DFPT permittivity and Born charges with their ground state (16 atoms, 72 k-points, 160-point k-mesh for the density and further k-points of its own for the field's response, spin-polarised): 2.8 min on 16 vCPUs (AMD EPYC).", "phonopy, phonon spectrum and thermal properties from given force constants (8 atoms): 2 s on 4 vCPUs (AMD EPYC).", "phonopy, phonon density of states from given force constants (8 atoms): 2 s on 4 vCPUs (AMD EPYC).", "phonopy, phonon dispersion from given force constants (8 atoms): 1 s on 4 vCPUs (AMD EPYC).", "Together these used 19 vCPU-hours."]}}